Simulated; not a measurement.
{"material": "amorphous Ga₇Te₇₈Se₁₅", "nominal_atomic_percent": {"Ga": 7.0, "Se": 15.0, "Te": 78.0}, "how_its_cells_were_made": "A learned potential (a NEP) cooled 6 melts of about 100 atoms (starting temperature 1200 K) at 0.7 K/ps, under 0.3 GPa, and another, PET-MAD, annealed them. VASP, in r²SCAN+rVV10 without spin, then relaxed each glass's atoms and volume at 0 K. The melts were cooled under a load, which was chosen to bring six trial glasses near their measured densities. So fast a quench leaves more disorder than a real glass has, and the composition may really crystallise or unmix.", "cell": "Number 2 of 6. One cell's values scatter about the glass's.", "atoms_in_the_cell": {"Ga": 8, "Se": 15, "Te": 79}, "structure": {"method": "A learned potential's quench, last relaxed in r²SCAN+rVV10 by our DFT code.", "cubic_cell_side_angstrom": 15.275, "positions_angstrom": {"Ga": [[9.85, 4.28, 4.89], [10.77, 8.52, 10.11], [10.91, 6.4, 12.86], [11.86, 4.91, 9.55], [7.98, 7.44, 5.61], [14.29, 7.39, 8.73], [8.94, 10.15, 6.99], [11.51, 7.15, 6.58]], "Se": [[10.03, 1.83, 5.03], [8.11, 5.16, 6.25], [10.33, 6.61, 8.65], [11.93, 5.38, 5.05], [9.96, 5.36, 14.86], [13.37, 8.6, 6.88], [13.22, 8.6, 10.65], [10.07, 8.7, 5.32], [11.65, 4.41, 11.85], [14.04, 5.03, 8.64], [7.23, 8.53, 7.68], [11.91, 11.72, 4.77], [9.09, 4.08, 2.52], [9.41, 8.01, 11.98], [12.66, 7.69, 14.02]], "Te": [[5.45, 3.71, 5.08], [10.31, 10.86, 9.06], [5.06, 5.21, 9.09], [1.32, 14.86, 6.94], [14.89, 3.27, 13.31], [0.88, 1.77, 1.56], [8.77, 7.29, 0.75], [9.21, 0.14, 1.22], [4.55, 0.07, 14.86], [1.59, 7.79, 9.42], [13.75, 11.06, 9.65], [12.35, 14.01, 11.43], [10.89, 2.69, 8.31], [5.12, 14.28, 3.53], [3.87, 6.63, 1.71], [1.67, 9.83, 6.87], [6.85, 8.6, 3.57], [13.09, 0.8, 8.8], [4.2, 8.04, 4.29], [13.14, 4.9, 0.91], [1.43, 2.3, 7.72], [6.9, 13.91, 8.39], [11.8, 2.48, 1.18], [3.91, 11.11, 1.38], [7.27, 4.76, 12.4], [8.08, 1.81, 3.23], [8.29, 2.83, 14.12], [9.31, 12.9, 13.95], [4.66, 1.93, 7.15], [13.86, 15.27, 3.66], [5.06, 7.15, 11.08], [0.49, 8.12, 1.49], [0.92, 10.84, 1.65], [11.6, 14.16, 7.42], [0.64, 3.41, 5.18], [4.3, 5.79, 13.39], [15.13, 1.32, 11.28], [1.72, 6.92, 13.6], [4.64, 9.33, 7.12], [0.88, 10.41, 11.03], [11.4, 11.62, 12.63], [4.43, 8.85, 15.2], [3.66, 2.75, 3.15], [14.72, 11.54, 14.5], [0.84, 13.96, 13.99], [0.4, 5.49, 11.69], [13.49, 0.66, 15.11], [6.7, 0.74, 12.98], [2.2, 1.98, 14.2], [12.7, 12.73, 1.05], [7.29, 0.9, 6.88], [6.52, 12.77, 1.64], [9.33, 1.72, 10.43], [7.91, 12.38, 5.91], [2.79, 12.28, 10.04], [9.42, 14.33, 9.93], [11.41, 0.63, 13.17], [10.59, 13.71, 3.15], [0.09, 14.01, 9.28], [4.22, 0.1, 10.0], [13.34, 2.37, 4.97], [2.5, 5.4, 7.98], [1.23, 7.38, 5.46], [2.63, 2.15, 11.09], [10.85, 9.21, 14.88], [13.71, 13.29, 5.71], [7.49, 10.79, 14.07], [5.74, 2.69, 11.04], [5.15, 10.78, 10.1], [5.16, 11.55, 12.84], [12.0, 10.17, 1.99], [6.5, 5.49, 2.13], [5.64, 2.91, 1.11], [0.31, 4.49, 2.18], [8.65, 11.52, 3.11], [4.75, 12.08, 5.3], [1.91, 11.76, 4.77], [14.38, 8.2, 3.92], [2.16, 14.16, 1.17]]}}, "density": {"method": "The volume that VASP's r²SCAN+rVV10 gave after the learned potential's quench.", "known_error": "It was about 4% under the measured density in 32 chalcogenide glasses and films.", "g_per_cm3": 5.51}, "thermal_conductivity": {"method": "Calculated by the harmonic theory of Allen and Feldman, in r²SCAN+rVV10 without spin, by our plane-wave PAW DFT code. That relaxed the cell's atoms again at its volume, to 0.003 eV/Å, and found its force constants by perturbation theory, at 420 eV and Γ. They were interpolated to 4×4×4 wavevectors, with the long-ranged forces of the Born charges. A mode's diffusivity sums its couplings to the others by the heat flux, and we gave that sum's delta function a Gaussian's standard deviation of 0.27 meV, which is four spacings of the lower half of the modes. The modes have Bose–Einstein statistics, and the structure is frozen at every temperature. Anharmonicity, the long free paths of sound waves, any electrons' heat and a film's interfaces are left out.", "known_error": "It usually reads low, and it failed its check on changes. For about 35 chalcogenide glasses and films at room temperature, it gave a median of about 0.75 of the measured value, and 0.6 to 1.15 for eight in ten. Most bulk selenides read about 0.7, as did Ge₂Sb₂Te₅, the best-measured film, while one laboratory's films and two Te-rich glasses mostly read high. It followed the changes among bulk Ge–Ga–Se glasses, but among like tellurides it did worse than assuming none. Other temperatures are unchecked, and many such glasses soften or crystallise below 600 K.", "cautions": ["Some of these results are doubtful; see the notes after them."], "at_300_k_w_per_m_k": 0.144, "along_x_y_and_z_at_300_k_w_per_m_k": [0.154, 0.132, 0.145], "by_temperature_w_per_m_k": {"100 K": 0.136, "150 K": 0.14, "200 K": 0.142, "250 K": 0.143, "300 K": 0.144, "400 K": 0.144, "500 K": 0.144, "600 K": 0.145}, "notes_on_the_results": {"cautions": ["In this cell, some interpolated modes away from Γ are imaginary, and are left out."]}}, "dielectric_response": {"method": "Perturbation theory in r²SCAN+rVV10 by our DFT code, on one shifted k-point, with the ions' part from the harmonic modes at Γ. One soft mode can dominate that part in a cell.", "known_error": "These weren't checked against measurements, and defect levels in a quenched cell's gap can inflate them. In 99 chalcogenide cells the electronic constant was a median 6% above that of a method in VASP, and the static one 9%. In this cell, the program warned that the k-points may be too few for this response.", "electronic_dielectric_constant": 18.5, "static_dielectric_constant": 66.9, "mean_born_charges_e": {"Ga": 2.73, "Se": -2.42, "Te": 0.18}}, "run_times": ["r²SCAN+rVV10 relaxation, perturbation theory with a field and Allen–Feldman sums in our DFT code (102 atoms): 5,574 s on 16 vCPUs (AMD EPYC)."]}